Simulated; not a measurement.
{"material": "amorphous Sc₀.₈Y₀.₂O₁.₅ on Si", "family": "amorphous insulators on silicon, germanium and other cubic channels", "design": {"channel": "Si", "host": "Sc", "guest": "Y", "share": 0.2, "nitrogen": 0}, "what": "one periodic stack of amorphous Sc₀.₈Y₀.₂O₁.₅ and Si(001), with two interfaces", "formula": "Sc37Y9O85Si88", "method": "A stack is periodic, with two abrupt interfaces on Si(001), and has no native oxide, interlayer, hydrogen or fixed charge. The insulator has just enough extra anions to take the electrons of the faces' cut bonds. The insulator was melted and quenched between the faces by the learned potential PET-MAD, with every mass set to 25 u, under restraints that keep the channel whole, its back bonds free of anions, the anions apart and the film unpolarised. Then r²SCAN relaxed it for up to about eight steps at one k-point, with the channel's inner planes held, and lined up the two sides by the potentials at their atoms. The insulator's edges are medians over 6 cells of the glass alone, which PET-MAD quenched and r²SCAN relaxed. They are from PBE0 with 1/ε∞ of exact exchange, in one snapshot of PET-MAD's zero-point and 300 K vibrations. The channel's edges are HSE06's at r²SCAN's lattice, with the valence edge raised as spin–orbit coupling raises r²SCAN's. The code is our DFT code, but for the channel's lattice and spin–orbit shift and the glass's ε∞, which are VASP's.", "check_against_measurements": {"summary": "This method failed its check, against internal photoemission from one group on 12 channels and photoemission from seven groups on silicon. Between channels, a change in the insulator's conduction edge over the channel's valence edge was 0.68 eV off (root mean square), where 0.5 was allowed and predicting no change gives 0.70. A change of insulator was 0.69 eV off for electrons, against 0.64, and 0.87 for holes, against 0.92. Without silica, both were about twice as far off as predicting no change. Against internal photoemission, the conduction edges of insulators other than silica lay 0.5 eV too low on silicon, on average, and 0.5 eV too high on germanium. Barriers for holes were 0.7 eV too high on average, and Al₂O₃'s and HfO₂'s on silicon 0.9 to 2.3 eV too high. Nine of the alloy channels weren't compared, SiGe among them. The channel's gap, which the barrier for electrons subtracts, is unchecked, as are the density, the permittivity and the bonds.", "properties": {}}, "caveats": ["The potential feels no long-range field, and it sets where the ions near the interface end up, and so the interface's dipole. Melting eight pairs again in r²SCAN moved their mean barriers by up to 0.7 eV, and the standard errors leave that out.", "A stack has a gap if r²SCAN gives it over 0.3 eV at its one k-point. The others are averaged in, and the mean is unsound if they are the majority.", "By our own rule, a cell is partly crystallised if its cations' strongest Bragg peak is over half a perfect crystal's. Glassy ones have 0.15 to 0.4 of it, and some lie between.", "The hybrid's gaps of these glasses can miss those of real films by about 2 eV either way. Silica's is 9.9 eV against a measured 8.9 (Afanas'ev and Stesmans, 2000)."], "against_photoemission": "This very pair wasn't compared. In the check's Sc₂O₃ on Si, the insulator's conduction edge over the channel's valence edge is 0.33 eV below one group's measured value, and the barrier for holes is 0.51 eV above what follows from that group's gap of the insulator. This design may miss by another amount.", "this_stack": {"electron_barrier_ev": 1.979, "hole_barrier_ev": 2.858, "r2scan_gap_at_one_k_point_ev": 1.245}, "mean_of_all_stacks": {"electron_barrier_ev": 1.715, "hole_barrier_ev": 3.122, "percent_with_a_gap": 100.0}, "partly_crystallised": false, "strongest_bragg_peak_of_the_cations": 0.287, "mean_atom_of_the_channel_faces": {"bonds_to_insulator_anions": 2.0, "bonds_to_insulator_cations": 0.0, "bonds_along_the_face": 0.0, "share_with_under_four_bonds": 0.0}, "largest_force_left_ev_angstrom": 0.334, "quench_ps": 13.8, "structure_from_learned_potential": {"lattice_angstrom": [[10.88, 0.0, 0.0], [0.0, 10.88, 0.0], [0.0, 0.0, 30.162]], "sites_fractional": [["Si", 0.0258, 0.0069, 0.4489], ["Si", 0.2302, 0.2235, 0.4511], ["Si", 0.9752, 0.489, 0.4523], ["Si", 0.2665, 0.7618, 0.4532], ["Si", 0.4965, 0.9483, 0.4567], ["Si", 0.7835, 0.2704, 0.4494], ["Si", 0.5313, 0.5051, 0.4565], ["Si", 0.7368, 0.7207, 0.4554], ["Si", 0.1242, 0.3748, 0.4092], ["Si", 0.3865, 0.1132, 0.4125], ["Si", 0.1359, 0.8715, 0.404], ["Si", 0.3793, 0.6144, 0.4115], ["Si", 0.634, 0.374, 0.4062], ["Si", 0.8841, 0.1227, 0.406], ["Si", 0.6309, 0.8593, 0.4064], ["Si", 0.8732, 0.6235, 0.405], ["Si", 0.003, 0.2514, 0.3607], ["Si", 0.2578, 0.0031, 0.3613], ["Si", 0.0016, 0.7499, 0.3612], ["Si", 0.2508, 0.4991, 0.3634], ["Si", 0.5016, 0.2465, 0.3639], ["Si", 0.7498, 0.9986, 0.3627], ["Si", 0.4971, 0.7429, 0.3619], ["Si", 0.7494, 0.5008, 0.3596], ["Si", 0.125, 0.125, 0.3156], ["Si", 0.375, 0.375, 0.3156], ["Si", 0.125, 0.625, 0.3156], ["Si", 0.375, 0.875, 0.3156], ["Si", 0.625, 0.125, 0.3156], ["Si", 0.875, 0.375, 0.3156], ["Si", 0.625, 0.625, 0.3156], ["Si", 0.875, 0.875, 0.3156], ["Si", 0.0, 0.0, 0.2705], ["Si", 0.25, 0.25, 0.2705], ["Si", 0.0, 0.5, 0.2705], ["Si", 0.25, 0.75, 0.2705], ["Si", 0.5, 0.0, 0.2705], ["Si", 0.75, 0.25, 0.2705], ["Si", 0.5, 0.5, 0.2705], ["Si", 0.75, 0.75, 0.2705], ["Si", 0.125, 0.375, 0.2254], ["Si", 0.375, 0.125, 0.2254], ["Si", 0.125, 0.875, 0.2254], ["Si", 0.375, 0.625, 0.2254], ["Si", 0.625, 0.375, 0.2254], ["Si", 0.875, 0.125, 0.2254], ["Si", 0.625, 0.875, 0.2254], ["Si", 0.875, 0.625, 0.2254], ["Si", 0.0, 0.25, 0.1804], ["Si", 0.25, 0.0, 0.1804], ["Si", 0.0, 0.75, 0.1804], ["Si", 0.25, 0.5, 0.1804], ["Si", 0.5, 0.25, 0.1804], ["Si", 0.75, 0.0, 0.1804], ["Si", 0.5, 0.75, 0.1804], ["Si", 0.75, 0.5, 0.1804], ["Si", 0.125, 0.125, 0.1353], ["Si", 0.375, 0.375, 0.1353], ["Si", 0.125, 0.625, 0.1353], ["Si", 0.375, 0.875, 0.1353], ["Si", 0.625, 0.125, 0.1353], ["Si", 0.875, 0.375, 0.1353], ["Si", 0.625, 0.625, 0.1353], ["Si", 0.875, 0.875, 0.1353], ["Si", 0.9962, 0.0056, 0.0903], ["Si", 0.2514, 0.249, 0.0904], ["Si", 0.9988, 0.5013, 0.0899], ["Si", 0.2467, 0.7545, 0.0884], ["Si", 0.4967, 0.0049, 0.0883], ["Si", 0.7485, 0.2521, 0.0885], ["Si", 0.4947, 0.5045, 0.0889], ["Si", 0.7466, 0.7545, 0.0903], ["Si", 0.1229, 0.3718, 0.0467], ["Si", 0.3768, 0.1336, 0.0413], ["Si", 0.1265, 0.8906, 0.0446], ["Si", 0.3658, 0.629, 0.0413], ["Si", 0.6221, 0.378, 0.044], ["Si", 0.8737, 0.1282, 0.0427], ["Si", 0.624, 0.8822, 0.0437], ["Si", 0.8753, 0.6307, 0.046], ["Si", 0.0163, 0.237, 0.9983], ["Si", 0.2288, 0.0344, 0.9962], ["Si", 0.9815, 0.7798, 0.0042], ["Si", 0.2591, 0.4733, 0.9992], ["Si", 0.4832, 0.2799, 0.9945], ["Si", 0.7678, 0.9869, 0.9972], ["Si", 0.5146, 0.7402, 0.9999], ["Si", 0.7275, 0.527, 0.0031], ["O", 0.5144, 0.3071, 0.8256], ["O", 0.8824, 0.9745, 0.8668], ["O", 0.2501, 0.9581, 0.5526], ["Sc", 0.2397, 0.518, 0.5896], ["O", 0.7224, 0.0356, 0.8103], ["Sc", 0.8421, 0.3819, 0.9093], ["O", 0.8048, 0.2871, 0.779], ["O", 0.2318, 0.6799, 0.684], ["Y", 0.7338, 0.1326, 0.7299], ["O", 0.0887, 0.4288, 0.5692], ["Sc", 0.3595, 0.2995, 0.6508], ["O", 0.616, 0.2948, 0.5706], ["O", 0.4352, 0.5563, 0.7888], ["O", 0.2781, 0.7026, 0.5964], ["O", 0.7591, 0.4965, 0.9513], ["O", 0.0065, 0.8059, 0.5791], ["O", 0.9965, 0.9381, 0.495], ["Y", 0.9296, 0.1656, 0.8186], ["O", 0.6603, 0.4831, 0.7676], ["Sc", 0.631, 0.116, 0.5356], ["Sc", 0.7203, 0.2949, 0.628], ["Y", 0.1134, 0.6247, 0.9048], ["Sc", 0.7233, 0.0595, 0.8828], ["Sc", 0.1224, 0.2279, 0.7348], ["O", 0.536, 0.0785, 0.7483], ["O", 0.9825, 0.4573, 0.8781], ["O", 0.9489, 0.1311, 0.7408], ["O", 0.8083, 0.9198, 0.7361], ["Sc", 0.9141, 0.4399, 0.5476], ["Sc", 0.5391, 0.9811, 0.8018], ["O", 0.2652, 0.2634, 0.5011], ["Y", 0.1415, 0.3156, 0.9016], ["O", 0.7123, 0.9935, 0.5749], ["O", 0.5273, 0.6818, 0.5526], ["O", 0.2151, 0.4298, 0.646], ["Sc", 0.2057, 0.8656, 0.7917], ["O", 0.8745, 0.8792, 0.9858], ["O", 0.3087, 0.2226, 0.7691], ["O", 0.0143, 0.8756, 0.7863], ["O", 0.8815, 0.3757, 0.4734], ["O", 0.7732, 0.2412, 0.8708], ["Sc", 0.8478, 0.4278, 0.7334], ["O", 0.7789, 0.7054, 0.7976], ["O", 0.4019, 0.4293, 0.5894], ["O", 0.5708, 0.8079, 0.783], ["O", 0.5358, 0.0385, 0.8727], ["O", 0.1696, 0.0372, 0.755], ["Sc", 0.6021, 0.001, 0.6346], ["Sc", 0.8829, 0.5928, 0.8329], ["O", 0.7254, 0.3289, 0.6951], ["O", 0.9704, 0.7217, 0.8666], ["O", 0.0222, 0.1131, 0.583], ["O", 0.1231, 0.1176, 0.4667], ["O", 0.0873, 0.2925, 0.7967], ["Sc", 0.481, 0.2176, 0.8832], ["O", 0.4966, 0.4383, 0.5031], ["O", 0.0132, 0.9088, 0.6641], ["O", 0.9627, 0.5242, 0.7781], ["Sc", 0.2322, 0.1406, 0.8235], ["O", 0.4755, 0.8875, 0.5949], ["O", 0.5771, 0.9515, 0.5018], ["Sc", 0.1207, 0.7782, 0.6372], ["Sc", 0.9974, 0.9607, 0.7274], ["O", 0.7339, 0.0318, 0.9482], ["Sc", 0.6035, 0.6362, 0.8074], ["O", 0.88, 0.3334, 0.6022], ["O", 0.2867, 0.9761, 0.9525], ["O", 0.786, 0.5576, 0.5654], ["O", 0.4929, 0.7757, 0.9485], ["Sc", 0.341, 0.6141, 0.8441], ["O", 0.7467, 0.7881, 0.6192], ["O", 0.9671, 0.2989, 0.9521], ["O", 0.7287, 0.5078, 0.8608], ["Sc", 0.336, 0.6576, 0.7407], ["Y", 0.6726, 0.7767, 0.7175], ["Sc", 0.4103, 0.3701, 0.7661], ["Sc", 0.3484, 0.0404, 0.6018], ["O", 0.0256, 0.738, 0.9552], ["O", 0.7692, 0.5964, 0.6965], ["O", 0.3734, 0.3817, 0.986], ["O", 0.4552, 0.1201, 0.5492], ["O", 0.737, 0.7749, 0.9023], ["O", 0.7927, 0.7704, 0.5025], ["Y", 0.3845, 0.8917, 0.9008], ["Sc", 0.5894, 0.5019, 0.567], ["O", 0.2211, 0.4805, 0.8585], ["O", 0.6468, 0.483, 0.6303], ["O", 0.7221, 0.197, 0.4888], ["O", 0.4568, 0.3701, 0.7021], ["O", 0.1847, 0.4895, 0.9532], ["Y", 0.07, 0.2826, 0.6241], ["Sc", 0.8188, 0.6206, 0.6307], ["O", 0.0106, 0.3677, 0.6987], ["O", 0.2027, 0.7308, 0.501], ["O", 0.2853, 0.9216, 0.6522], ["O", 0.514, 0.6573, 0.8663], ["Sc", 0.409, 0.2915, 0.5439], ["O", 0.3819, 0.8523, 0.4719], ["Sc", 0.3605, 0.7996, 0.5475], ["O", 0.7492, 0.1011, 0.6546], ["Sc", 0.4044, 0.7816, 0.6534], ["O", 0.2584, 0.21, 0.5884], ["O", 0.0814, 0.1559, 0.8644], ["O", 0.235, 0.4706, 0.7438], ["Sc", 0.6838, 0.3628, 0.8189], ["O", 0.0079, 0.6241, 0.6474], ["O", 0.5345, 0.2459, 0.946], ["Sc", 0.119, 0.5255, 0.6899], ["Sc", 0.1563, 0.1076, 0.5396], ["Y", 0.3531, 0.0378, 0.7132], ["O", 0.2192, 0.6759, 0.7968], ["O", 0.3302, 0.8463, 0.7439], ["Sc", 0.6595, 0.8097, 0.5564], ["O", 0.2663, 0.7384, 0.8859], ["O", 0.6199, 0.6305, 0.9898], ["O", 0.2239, 0.1965, 0.6791], ["O", 0.3209, 0.9713, 0.831], ["Sc", 0.0038, 0.7628, 0.5176], ["Sc", 0.8389, 0.8767, 0.8048], ["Sc", 0.8987, 0.8386, 0.911], ["O", 0.9948, 0.569, 0.4976], ["O", 0.5423, 0.8917, 0.6811], ["Sc", 0.1289, 0.4732, 0.7978], ["O", 0.463, 0.129, 0.6476], ["Sc", 0.6335, 0.6429, 0.9155], ["Sc", 0.6021, 0.49, 0.6953], ["O", 0.3081, 0.2244, 0.8778], ["Y", 0.8987, 0.9664, 0.608], ["O", 0.6355, 0.6122, 0.4669], ["O", 0.128, 0.143, 0.9807], ["O", 0.4966, 0.6521, 0.6983]]}, "structure_after_r2scan": {"lattice_angstrom": [[10.88, 0.0, 0.0], [0.0, 10.88, 0.0], [0.0, 0.0, 30.162]], "sites_fractional": [["Si", 0.0227, 0.0155, 0.4479], ["Si", 0.2331, 0.2263, 0.4502], ["Si", 0.9741, 0.4976, 0.4519], ["Si", 0.2634, 0.7702, 0.452], ["Si", 0.4809, 0.9636, 0.4493], ["Si", 0.7841, 0.2733, 0.4531], ["Si", 0.5272, 0.5114, 0.457], ["Si", 0.7323, 0.7261, 0.4532], ["Si", 0.1256, 0.3809, 0.4107], ["Si", 0.3767, 0.1186, 0.4072], ["Si", 0.1297, 0.8755, 0.4036], ["Si", 0.3766, 0.6192, 0.4118], ["Si", 0.6308, 0.3738, 0.4092], ["Si", 0.8786, 0.1276, 0.4065], ["Si", 0.6251, 0.8649, 0.4056], ["Si", 0.8695, 0.6265, 0.404], ["Si", 0.0036, 0.2535, 0.3616], ["Si", 0.2528, 0.0015, 0.3592], ["Si", 0.0, 0.7499, 0.3605], ["Si", 0.2512, 0.501, 0.3631], ["Si", 0.5026, 0.2493, 0.3629], ["Si", 0.7491, 0.9997, 0.3622], ["Si", 0.4968, 0.7433, 0.3614], ["Si", 0.747, 0.4976, 0.3601], ["Si", 0.125, 0.125, 0.3156], ["Si", 0.375, 0.375, 0.3156], ["Si", 0.125, 0.625, 0.3156], ["Si", 0.375, 0.875, 0.3156], ["Si", 0.625, 0.125, 0.3156], ["Si", 0.875, 0.375, 0.3156], ["Si", 0.625, 0.625, 0.3156], ["Si", 0.875, 0.875, 0.3156], ["Si", 0.0, 0.0, 0.2705], ["Si", 0.25, 0.25, 0.2705], ["Si", 0.0, 0.5, 0.2705], ["Si", 0.25, 0.75, 0.2705], ["Si", 0.5, 0.0, 0.2705], ["Si", 0.75, 0.25, 0.2705], ["Si", 0.5, 0.5, 0.2705], ["Si", 0.75, 0.75, 0.2705], ["Si", 0.125, 0.375, 0.2254], ["Si", 0.375, 0.125, 0.2254], ["Si", 0.125, 0.875, 0.2254], ["Si", 0.375, 0.625, 0.2254], ["Si", 0.625, 0.375, 0.2254], ["Si", 0.875, 0.125, 0.2254], ["Si", 0.625, 0.875, 0.2254], ["Si", 0.875, 0.625, 0.2254], ["Si", 0.0, 0.25, 0.1804], ["Si", 0.25, 0.0, 0.1804], ["Si", 0.0, 0.75, 0.1804], ["Si", 0.25, 0.5, 0.1804], ["Si", 0.5, 0.25, 0.1804], ["Si", 0.75, 0.0, 0.1804], ["Si", 0.5, 0.75, 0.1804], ["Si", 0.75, 0.5, 0.1804], ["Si", 0.125, 0.125, 0.1353], ["Si", 0.375, 0.375, 0.1353], ["Si", 0.125, 0.625, 0.1353], ["Si", 0.375, 0.875, 0.1353], ["Si", 0.625, 0.125, 0.1353], ["Si", 0.875, 0.375, 0.1353], ["Si", 0.625, 0.625, 0.1353], ["Si", 0.875, 0.875, 0.1353], ["Si", 0.9968, 0.0038, 0.0905], ["Si", 0.2524, 0.2473, 0.0905], ["Si", 0.9989, 0.5007, 0.09], ["Si", 0.248, 0.7526, 0.0885], ["Si", 0.499, 0.0018, 0.0882], ["Si", 0.7497, 0.2499, 0.0892], ["Si", 0.494, 0.5037, 0.0887], ["Si", 0.7475, 0.7528, 0.0902], ["Si", 0.1207, 0.368, 0.0472], ["Si", 0.3776, 0.1289, 0.0418], ["Si", 0.1262, 0.8868, 0.0451], ["Si", 0.3649, 0.6273, 0.04], ["Si", 0.6205, 0.3727, 0.0453], ["Si", 0.8719, 0.1241, 0.0427], ["Si", 0.624, 0.8772, 0.0427], ["Si", 0.8745, 0.6285, 0.0452], ["Si", 0.0172, 0.23, 0.9992], ["Si", 0.2299, 0.029, 0.9974], ["Si", 0.9811, 0.7788, 0.0042], ["Si", 0.2596, 0.4653, 0.0003], ["Si", 0.4834, 0.2737, 0.9951], ["Si", 0.7677, 0.9817, 0.9967], ["Si", 0.5166, 0.7355, 0.9979], ["Si", 0.7242, 0.521, 0.0048], ["O", 0.5018, 0.3109, 0.8262], ["O", 0.8568, 0.9578, 0.8637], ["O", 0.2343, 0.9681, 0.5517], ["Sc", 0.2257, 0.5187, 0.5866], ["O", 0.7152, 0.0469, 0.8057], ["Sc", 0.8371, 0.3716, 0.9108], ["O", 0.7914, 0.2883, 0.7788], ["O", 0.2183, 0.6834, 0.6837], ["Y", 0.7203, 0.1401, 0.7271], ["O", 0.0757, 0.4275, 0.5651], ["Sc", 0.3398, 0.3051, 0.6534], ["O", 0.6073, 0.3079, 0.5693], ["O", 0.4264, 0.5605, 0.7852], ["O", 0.2569, 0.7038, 0.5941], ["O", 0.7554, 0.477, 0.9547], ["O", 0.9873, 0.8135, 0.5771], ["O", 0.9972, 0.9557, 0.4963], ["Y", 0.9148, 0.1609, 0.8164], ["O", 0.6517, 0.4854, 0.7688], ["Sc", 0.6354, 0.1078, 0.5354], ["Sc", 0.7073, 0.307, 0.6282], ["Y", 0.1209, 0.6174, 0.9083], ["Sc", 0.7147, 0.0584, 0.883], ["Sc", 0.1032, 0.2391, 0.7349], ["O", 0.523, 0.0892, 0.7469], ["O", 0.9796, 0.457, 0.8828], ["O", 0.9359, 0.1383, 0.7374], ["O", 0.7951, 0.9285, 0.7294], ["Sc", 0.9014, 0.4572, 0.546], ["Sc", 0.538, 0.9882, 0.7986], ["O", 0.2811, 0.2486, 0.5004], ["Y", 0.1316, 0.3099, 0.9007], ["O", 0.6977, 0.9649, 0.5724], ["O", 0.5224, 0.6891, 0.5554], ["O", 0.1981, 0.4354, 0.6436], ["Sc", 0.1872, 0.8647, 0.7915], ["O", 0.8769, 0.8784, 0.9838], ["O", 0.295, 0.2211, 0.767], ["O", 0.9927, 0.8759, 0.7831], ["O", 0.8808, 0.3859, 0.4733], ["O", 0.7695, 0.2346, 0.8702], ["Sc", 0.8335, 0.437, 0.7378], ["O", 0.7714, 0.704, 0.8076], ["O", 0.3886, 0.4284, 0.5892], ["O", 0.5886, 0.8229, 0.7763], ["O", 0.5285, 0.0369, 0.8698], ["O", 0.1522, 0.0395, 0.757], ["Sc", 0.5666, 0.0198, 0.6268], ["Sc", 0.8728, 0.5991, 0.8449], ["O", 0.7105, 0.3337, 0.6955], ["O", 0.9946, 0.7211, 0.8669], ["O", 0.002, 0.1239, 0.5836], ["O", 0.1196, 0.1276, 0.4645], ["O", 0.076, 0.2941, 0.7982], ["Sc", 0.4686, 0.2149, 0.8824], ["O", 0.4898, 0.4472, 0.5038], ["O", 0.9941, 0.9089, 0.6625], ["O", 0.94, 0.5231, 0.7865], ["Sc", 0.2153, 0.136, 0.8222], ["O", 0.4342, 0.891, 0.5983], ["O", 0.5581, 0.0029, 0.4918], ["Sc", 0.102, 0.7795, 0.6355], ["Sc", 0.9855, 0.9663, 0.7255], ["O", 0.7265, 0.0269, 0.9482], ["Sc", 0.5969, 0.6491, 0.8009], ["O", 0.8658, 0.3776, 0.6068], ["O", 0.2876, 0.9714, 0.9533], ["O", 0.7669, 0.5824, 0.5639], ["O", 0.4985, 0.7732, 0.9463], ["Sc", 0.339, 0.6113, 0.8428], ["O", 0.7394, 0.7687, 0.6279], ["O", 0.9665, 0.2872, 0.9524], ["O", 0.7229, 0.4899, 0.8673], ["Sc", 0.3229, 0.6612, 0.7403], ["Y", 0.6652, 0.7893, 0.7023], ["Sc", 0.3934, 0.3713, 0.7673], ["Sc", 0.3126, 0.0424, 0.6065], ["O", 0.0326, 0.7362, 0.9563], ["O", 0.76, 0.5938, 0.6993], ["O", 0.3771, 0.3784, 0.9877], ["O", 0.4729, 0.1143, 0.5681], ["O", 0.7689, 0.724, 0.9039], ["O", 0.7956, 0.7761, 0.4992], ["Y", 0.3807, 0.8889, 0.9], ["Sc", 0.5675, 0.5026, 0.5679], ["O", 0.2188, 0.4771, 0.8574], ["O", 0.6322, 0.4878, 0.6316], ["O", 0.7466, 0.2062, 0.498], ["O", 0.4396, 0.3792, 0.7032], ["O", 0.1867, 0.4732, 0.9535], ["Y", 0.0528, 0.2917, 0.6234], ["Sc", 0.8115, 0.5968, 0.6342], ["O", 0.9946, 0.3795, 0.7009], ["O", 0.197, 0.7399, 0.4995], ["O", 0.2543, 0.9256, 0.6554], ["O", 0.5186, 0.6593, 0.8616], ["Sc", 0.408, 0.2791, 0.5492], ["O", 0.3761, 0.8643, 0.4703], ["Sc", 0.3486, 0.8074, 0.5484], ["O", 0.7247, 0.1141, 0.6464], ["Sc", 0.3826, 0.791, 0.6549], ["O", 0.2436, 0.2129, 0.5864], ["O", 0.0657, 0.1488, 0.8634], ["O", 0.2164, 0.4709, 0.7446], ["Sc", 0.674, 0.364, 0.8203], ["O", 0.9981, 0.6224, 0.6456], ["O", 0.5278, 0.2401, 0.9452], ["Sc", 0.1081, 0.529, 0.6897], ["Sc", 0.1373, 0.1124, 0.5378], ["Y", 0.3365, 0.0449, 0.7157], ["O", 0.2119, 0.6771, 0.7972], ["O", 0.3207, 0.849, 0.7445], ["Sc", 0.6868, 0.7665, 0.5612], ["O", 0.275, 0.7272, 0.8886], ["O", 0.6174, 0.6217, 0.9884], ["O", 0.1958, 0.2052, 0.6777], ["O", 0.2987, 0.9659, 0.8322], ["Sc", 0.9999, 0.7758, 0.5154], ["Sc", 0.8119, 0.8767, 0.7978], ["Sc", 0.9084, 0.8306, 0.9087], ["O", 0.9881, 0.5795, 0.4975], ["O", 0.5228, 0.9076, 0.6764], ["Sc", 0.1115, 0.4784, 0.8001], ["O", 0.4278, 0.1361, 0.6527], ["Sc", 0.6336, 0.6221, 0.9132], ["Sc", 0.5886, 0.4943, 0.6976], ["O", 0.2964, 0.2169, 0.8765], ["Y", 0.8815, 0.9739, 0.6084], ["O", 0.6325, 0.6183, 0.4675], ["O", 0.1291, 0.1367, 0.9817], ["O", 0.4878, 0.6617, 0.6972]]}, "definitions": "The barrier for holes is the channel's valence edge less the insulator's, and that for electrons is the insulator's conduction edge less the channel's. By our own rule, the glass's valence edge passes over one filled level for every 20 anions, which in oxides usually puts it 0.2 to 0.7 eV under the highest, and with nitrogen can put it further. Its conduction edge passes over up to as many empty levels that are spread over fewer than ten atoms.", "run_times": ["r²SCAN and HSE06 on the channel's crystal in our DFT code (8 atoms): 26 s on 16 vCPUs (Intel Xeon).", "melt, quench and vibrations of the glass with PET-MAD, 6 runs (100 atoms): 1,062 to 2,041 s each on 4 vCPUs (AMD EPYC, Intel Xeon).", "r²SCAN relaxation of the glass in our DFT code, 6 runs (100 atoms): 71 to 405 s each on 16 vCPUs (AMD EPYC, Intel Xeon).", "levels of the glass in our DFT code, once with HSE06 and twice with dielectric-dependent PBE0, 6 runs (100 atoms): 217 to 459 s each on 16 vCPUs (AMD EPYC, Intel Xeon).", "melt and quench of the insulator on the channel with PET-MAD, 10 runs (219 atoms): 789 to 1,139 s each on 16 vCPUs (AMD EPYC).", "r²SCAN relaxation of the stack in our DFT code, 10 runs (219 atoms): 99 to 180 s each on 16 vCPUs (AMD EPYC, Intel Xeon)."]}